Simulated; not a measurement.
{"molecule": "WI3", "what": "The cross section and rate for the ionisation of tungsten triiodide by electrons, with its polarisability, in the gas", "formula": "I3W", "about": "Each species is calculated as one molecule in vacuum, in its lowest form found. Molecules are chosen to fill series, and some have never been made.", "series": ["The ions of MI3, in the gas", "The ions of WX3, in the gas", "The ions of WIₙ, in the gas"], "method": {"structure": "The lowest form found of the neutral, a quartet, from starts that the learned potential OrbMol-v2 proposed. It was relaxed in ωB97X-D3(BJ), in PySCF.", "cross_section": "The binary-encounter-Bethe (BEB) model of Kim and Rudd (Phys. Rev. A 50, 3954), a formula with no fitted constant, on the binding and kinetic energies of Hartree–Fock orbitals from PySCF 2.15.1. Those are in def2-TZVP. The level with the largest share (76%) of the orbital that ωB97X-D3(BJ)'s ion lacks is moved to ωB97M-V's vertical ionisation energy, as is any that lies above that, and the others keep Hartree–Fock's energies, which are often too deep. The rates depend strongly on those levels, so they're rougher than the peak. It's the total over all the ions that a collision gives, but leaves out excitation followed by autoionisation. Orbitals of like energies are listed together. Atoms beyond Ne have that basis uncontracted, and SBKJC core potentials, after Huo and Kim (Chem. Phys. Lett. 319, 576). Ionisation from those cores is left out.", "on_G₀W₀'s_levels": "The same sum, on ωB97X-D3(BJ)'s orbitals in that basis, with their binding energies from PySCF's G₀W₀ (density-fitted, by analytic continuation), and with no level moved. Each estimates a band of the photoelectron spectrum, without spin–orbit coupling, though beyond about 20 eV a real band often breaks up into satellites. Levels that DFT puts deeper than 40 eV only keep DFT's energies, and are marked so. A level's make-up is Löwdin's, in the free atoms' orbitals. Each spin has levels of its own, which only roughly stand for the ion's multiplets.", "dipole_and_polarisability": "ωB97M-V without its VV10 term, in PySCF, with all electrons in x2c-TZVPPall and diffuse functions. The polarisability is the electronic part alone, from the dipole in small static fields."}, "checks_against_measurements": ["On 1 measured peak cross section of a transition metal's compound, BEB on Hartree–Fock's levels is off by 0.30 Å² (2.0%), but that is too few to judge. BEB on G₀W₀'s levels is off by 9.7%.", "The rates, and the cross sections away from the peak, aren't checked.", "On 23 measured first photoelectron bands of transition metals' compounds (mostly closed shells), G₀W₀ is off by a mean of 0.25 eV (2.6%) and at most 0.7 eV, which passes the limit of 5% that was set beforehand. Their deeper levels aren't checked.", "On 16 measured polarisabilities (of hydrides, halides, three metallocenes and OsO4), ωB97M-V is off by a mean of 0.31 Å³ (3.6%), which passes the limit of 6% that was set beforehand, as do its trends. It had no case like this one, so this counts as unchecked."], "vertical_ionisation_energy_eV": {"ωB97M-V": 7.89, "PBE0-D3(BJ)": 7.65, "r²SCAN-D4": 7.46, "B2GP-PLYP-D3(BJ)": 7.41, "CCSD(T)": 7.55}, "Hartree–Fock_orbitals_[binding_eV,kinetic_eV,electrons]": [[9.4, 26.3, 2, "moved to the ionisation energy"], [10.0, 13.6, 1], [10.4, 13.7, 1], [10.8, 13.0, 3], [11.2, 12.9, 5], [11.3, 37.1, 1], [12.1, 18.1, 2], [12.6, 21.0, 2], [13.2, 15.1, 1], [13.3, 33.2, 2], [13.6, 18.4, 1], [24.6, 11.3, 5], [25.0, 10.4, 1], [51.2, 51.4, 1], [53.4, 50.3, 2], [57.5, 49.3, 3], [93.7, 37.0, 1], [96.9, 36.1, 1]], "BEB_cross_section_Å²": {"8 eV": 0.0285, "10 eV": 0.567, "12 eV": 2.05, "15 eV": 5.94, "20 eV": 11.2, "30 eV": 16.8, "50 eV": 20.0, "70 eV": 19.7, "100 eV": 18.2, "200 eV": 13.4, "500 eV": 7.42, "1000 eV": 4.39}, "its_peak": {"eV": 56, "Å²": 20.0}, "BEB_rate_coefficient_for_Maxwellian_electrons_m³_per_s": {"kT = 2 eV": {"value": 1.2e-15, "with_the_methods'_highest_and_lowest_ionisation_energies": [1.2e-15, 1.4e-15]}, "kT = 3 eV": {"value": 7.7e-15, "with_the_methods'_highest_and_lowest_ionisation_energies": [7.7e-15, 8.5e-15]}, "kT = 5 eV": {"value": 4.2e-14, "with_the_methods'_highest_and_lowest_ionisation_energies": [4.2e-14, 4.4e-14]}, "kT = 10 eV": {"value": 1.8e-13, "with_the_methods'_highest_and_lowest_ionisation_energies": [1.8e-13, 1.9e-13]}}, "on_G₀W₀'s_levels": {"G₀W₀_levels_[binding_eV,kinetic_eV,electrons,make-up]": [[7.9, 34.1, 2, "50% W 5d, 50% I 5p"], [9.0, 37.4, 1, "80% W 5d"], [9.8, 13.9, 2, "100% I 5p"], [10.3, 12.6, 1, "99% I 5p"], [10.3, 14.1, 2, "87% I 5p"], [10.6, 13.3, 5, "97% I 5p"], [11.1, 24.0, 2, "50% I 5p, 49% W 5d"], [11.4, 19.5, 2, "72% I 5p, 25% W 5d"], [11.8, 21.3, 2, "64% I 5p, 32% W 5d"], [12.4, 15.5, 1, "74% I 5p"], [12.7, 16.7, 1, "69% I 5p"], [21.2, 11.3, 6, "91% I 5s"], [47.6, 50.9, 1, "100% W 5p", "DFT's"], [49.1, 50.1, 2, "99% W 5p", "DFT's"], [50.7, 49.7, 3, "99% W 5p", "DFT's"], [85.4, 37.2, 2, "99% W 5s", "DFT's"]], "BEB_cross_section_Å²": {"8 eV": 0.0107, "10 eV": 0.576, "12 eV": 2.86, "15 eV": 7.48, "20 eV": 13.1, "30 eV": 19.4, "50 eV": 22.5, "70 eV": 22.1, "100 eV": 20.2, "200 eV": 14.7, "500 eV": 8.13, "1000 eV": 4.81}, "its_peak": {"eV": 54, "Å²": 22.5}, "BEB_rate_coefficient_for_Maxwellian_electrons_m³_per_s": {"kT = 2 eV": 1.4e-15, "kT = 3 eV": 9.5e-15, "kT = 5 eV": 5e-14, "kT = 10 eV": 2.1e-13}, "agreement": "Its first level, at 7.95 eV, is 2% below ωB97M-V's vertical ionisation energy without its spin–orbit shift. Its peak is 12% above that on Hartree–Fock's levels, and its rate at kT = 3 eV is 23% above theirs."}, "in_ωB97M-V": {"dipole_moment_D": 0.0, "mean_polarisability_Å³": 22.4}, "atoms_in_ωB97X-D3(BJ)_Å": "W 0.000 0.000 0.000; I -0.454 1.269 -2.173; I -1.822 -0.177 1.785; I 2.277 -1.095 0.387", "run_times": ["ωB97X-D3(BJ) relaxations of a neutral species, with its vibrations, and its single points in four functionals and with spin–orbit coupling, and its ions at that structure, its Hartree–Fock orbitals and its dipole in small fields, in PySCF (4 atoms): 1,119 s on 8 vCPUs (AMD EPYC).", "ωB97X-D3(BJ) single points of a neutral and its cation, with the neutral's Hartree–Fock orbitals and G0W0 levels, in PySCF (4 atoms): 117 s on 8 vCPUs (AMD EPYC)."]}